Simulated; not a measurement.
{"formula": "UCo2Si2", "space_group": "I4/mmm", "property": "relaxed structure and formation energy", "method": {"name": "r²SCAN", "program": "dft", "known_error": "On compounds of Pa to Cm in our tests, with or without rVV10, it missed over 50 measured formation enthalpies by 0.07 to 0.08 eV per atom and 147 volumes by 2.2% on average."}, "notes": ["A learned potential took the relaxation's first steps, and DFT finished it. No distortion of lower symmetry was looked for, except any that an order of spins or orbitals brings, so the crystal may be unstable against one.", "The values with spin–orbit coupling rest on a further run, with no atom moved and the spins started along c. All the others leave it out. With Pa to Cm we haven't tested the coupling's effect on the formation energy, which can differ much between functionals.", "The hull is built from a list of measured and predicted phases of these elements, in the same method. Most of those were relaxed by a learned potential and then loosely by DFT, which in a few left the potential's cell as it was.", "In our tests the cohesive energies of 22 transition metals missed by 0.4 eV per atom on average, and a compound carries its elements' errors in proportion.", "In our tests the cohesive energies of Th to Cm missed by up to 1 eV per atom.", "The states at the Fermi level are averaged over about 0.1 eV.", "r²SCAN puts the magnetic metals Cr, Fe and Co too low in energy beside many of their compounds, so one that has been made can seem unstable, most of all where that element is among its competing phases. In our tests, the formation energies of CoSb, Co₂P, Zr₂Co, HfCo₂, FeGe, FeSi and Cr₃Si lay about 0.1 to 0.2 eV per atom above measured ones, but those of Pt's alloys with Cr or Fe (CrPt₃, FePt, FePt₃ and Fe₃Pt) lay about as far below.", "A partly filled 5f shell has several states in r²SCAN, and a calculation can end in one that is up to 0.1 eV per atom above the lowest, with another gap and another ranking of the magnetic orders. In our tests, r²SCAN's volumes for metals with moments on uranium ran from 4% too small to 7% too large.", "The moments on uranium are the spins alone, without the orbital moment, which opposes the spin and is usually as large or larger. The real moments on uranium, and their order, may be quite different, and in many such metals they vanish.", "Uranium has no stable isotope, so this crystal is radioactive.", "DFT can miss strong correlation in the 5f bands of uranium, so the real states at the Fermi level may be quite different.", "r²SCAN can give a metal moments that are too large, or that the real one lacks, and can choose the wrong order."], "caution": "Some of these results are doubtful; see the notes after them.", "values": {"formation_energy_eV_per_atom": -0.619, "energy_above_hull_meV_per_atom": 0, "cohesive_energy_eV_per_atom": 5.47, "band_gap_eV": 0.0, "states_at_fermi_level_per_eV_per_atom": 0.55, "unenhanced_sommerfeld_coefficient_mJ_per_K2_per_mol_of_atoms": 1.3, "density_g_per_cm3": 9.26, "volume_Å3_per_atom": 14.78, "magnetic_order": "ferrimagnetic", "kind_of_order_is_decided_in_this_method": true, "net_moment_μB_per_formula_unit": 0.35, "formation_energy_with_spin_orbit_eV_per_atom": -0.631, "band_gap_with_spin_orbit_eV": 0.0, "states_at_fermi_level_with_spin_orbit_per_eV_per_atom": 0.65, "dimensions_of_bonding": 3, "is_polar": false, "nearest_neighbours_Å": {"Co–Si": 2.29, "U–Co": 3.05}, "neighbours": {"U": "8 Co at 3.05 Å and 8 Si at 3.07 Å [2 more Si at 3.41 Å]", "Co": "4 Si at 2.29 Å, 4 Co at 2.83 Å and 4 U at 3.05 Å", "Si": "4 Co at 2.29 Å, 1 Si at 2.41 Å and 4 U at 3.07 Å [1 more U at 3.41 Å]"}, "lowest_mixture_of_other_formulas": [{"formula": "UCoSi2", "space_group": "Cmcm", "share_of_atoms": 0.492, "formation_energy_eV_per_atom": -0.577, "structure_is_by_analogy": true}, {"formula": "UCo5Si3", "space_group": "P4/mmm", "share_of_atoms": 0.415, "formation_energy_eV_per_atom": -0.451, "structure_is_by_analogy": true}, {"formula": "U2Co3Si", "space_group": "P6_3/mmc", "share_of_atoms": 0.092, "formation_energy_eV_per_atom": -0.386, "structure_is_from": "the Materials Project"}], "energy_above_that_mixture_meV_per_atom": -112}, "structure": {"cell": {"a": 4.002, "c": 9.23}, "sites": [["U", "2a", 0, 0, 0], ["Co", "4d", 0, 0.5, 0.25], ["Si", "4e", 0, 0, 0.3697]], "relaxed_in": "r²SCAN", "before_relaxation": {"source": "a calculated one from the Materials Project", "space_group": "I4/mmm", "cell": {"a": 3.999, "c": 9.226}, "sites": [["U", "2a", 0, 0, 0], ["Co", "4d", 0, 0.5, 0.25], ["Si", "4e", 0, 0, 0.3698]]}}, "measured": ["The measured magnetic order of its U atoms is antiferromagnetic, at low temperature (quoted by Mihalik et al., 2007).", "The measured Néel temperature of its U atoms is 82.4 K (quoted by Mihalik et al., 2007).", "A real order can be non-collinear, or repeat over a longer distance than any of the few arrangements that are calculated."], "notes_on_the_results": {"notes": ["One compound that might be among its lowest competing phases, U₆Co₃₀Si₁₉ (from the Materials Project, space group P6_3/m, with 110 atoms in its primitive cell), went uncalculated, so the energy above the hull may be too low.", "The formation energy is relative to α-U, ferromagnetic fcc Co (lower in r²SCAN than its usual form) and diamond Si.", "Learned potentials relaxed some other structures of this formula and put them higher, and DFT didn't calculate them, so one may still be lower. The nearest is in space group P4/nmm, and is estimated to lie about 55 meV per atom higher.", "The relaxed crystal is itself among the listed phases, one from the Materials Project, and the Materials Project or the COD lists a sample in its space group."]}, "run_times": {"relaxation_and_ground_state": ["r²SCAN single point, 9 runs: from 11 s (5 atoms, 600 k-points, light settings) to 81 s (10 atoms, 300 k-points, spin-polarised, light settings) on 4 vCPUs (AMD EPYC), summing to 5.4 min.", "r²SCAN single point, 5 runs (10 atoms, spin-polarised): from 15 s (300 k-points, light settings) to 75 s (576 k-points) on 16 vCPUs (AMD EPYC), summing to 3.3 min.", "r²SCAN relaxation (5 atoms, 512 k-points, spin-polarised, 8 steps): 94 s on 4 vCPUs (AMD EPYC).", "r²SCAN relaxation, 2 runs (10 atoms, 256 k-points, spin-polarised, 7 steps): 3.1 min each on 16 vCPUs (AMD EPYC).", "r²SCAN single point with band energies (5 atoms, 1,152 k-points, bands at 284 k-points, spin-polarised): 20 s on 16 vCPUs (AMD EPYC).", "r²SCAN single point with density of states (5 atoms, 245 k-points, 1,960-point k-mesh for the density of states, spin-polarised): 25 s on 4 vCPUs (AMD EPYC).", "r²SCAN+SOC single point with density of states (5 atoms, 245 k-points, 1,960-point k-mesh for the density of states): 37 s on 16 vCPUs (AMD EPYC).", "Together these used 3.3 vCPU-hours."]}}